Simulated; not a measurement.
{"fragment": "TiCl4", "formula": "TiCl4", "covered_by": "Ti*, 24 in the cell, or 17.6 a nm²", "face": "C54-TiSi₂(111)", "about": "Part of a network of reactions for the thermal atomic layer deposition of TiSi2 on itself. The slab was cut from the crystal at rev-vdW-DF2's lattice (a = 4.805, b = 8.267, c = 8.541 Å), and is 6.9 Å thick, with its lowest 42% of atoms held and Si outermost. In rev-vdW-DF2 it had the lowest surface energy of 26 endings of 9 low-index faces that aren't polar, each in its smallest cell, at chemical potentials midway between those of the film's equilibria with its two neighbouring solids. In rev-vdW-DF2's tests of this slab with Cl, CO and an adatom, a finer k-mesh than the energies' moved an energy of adsorption by up to 0.01 eV (1.1%), a wider cell (where the site was the same) by 0.006 eV (0.5%), and more held layers by 0.04 eV (3.5%), where the percentages are of those energies' mean size. The film is taken to be this form of the crystal, though it may grow in another, or be amorphous.", "method": "Plane-wave PAW DFT in our DFT code. rev-vdW-DF2 made the structures and vibrations, from starts that learned potentials proposed, and r²SCAN+rVV10, optB88-vdW and RPBE are single points on those structures. optB88-vdW is close kin to rev-vdW-DF2, so their agreement shows little. RPBE has no dispersion, so it binds large fragments too weakly, to the slab and to each other. A star marks what is adsorbed. Energies are electronic, with no zero-point energy unless they say so. PET-MAD ran with D3 dispersion. The slab is Ti24Si48, with its lowest 30 atoms held, in a cell of 1.36 nm² by 25 Å, with a dipole correction. Its k-mesh is 2×2 shifted for structures and 3×3 for energies, which are extrapolated from a Gaussian smearing of 0.2 eV. Each energy had a search for lower electronic states. rev-vdW-DF2's also tested for a magnet, and the other methods have spin only where it found one. In a bond or a structure the slab's atoms are marked (s) and the layer's (l), and z is from the slab's highest atom under the layer alone. Atoms count as bonded within 1.22 times the sum of their covalent radii plus 0.1 Å, and hollows of different stacking aren't told apart. Wavenumbers are with the slab held still, so by the reduced mass the stretch of a bond to one of its atoms is too low, by up to about half where that atom is much the lighter. The layer is held still too, so the stretch of a heavy atom's bond to one of its light atoms can be several times too low. The layer serves as the surface. Its atoms stay near their places in the lowest arrangement found in which all touch the slab, and none of the slab's moves by over about 1.8 Å. Each energy is taken against that layer alone. Whatever the equation names is added to the whole layer. Whether such a layer would form, or last at a process's temperature, isn't tested here.", "the_layer_alone_in_rev-vdW-DF2": {"copies_by_their_bonds": {"Ti to 2 Si": 6, "Ti to 1 Si": 6, "Ti to 4 Si and 2 Ti": 6, "Ti to 3 Si and 1 Ti": 6}, "contacts_of_bonding_length_between_copies": {"Ti–Ti": 78}, "it_rebuilds_the_face": "It moves atoms of the slab by up to about 0.9 Å."}, "known_errors": ["Against 9 binding energies of H, O and small molecules on Ru, Rh and Ir, derived from measurements, the mean absolute error was 0.33 eV (29% of the mean size) in rev-vdW-DF2, 0.49 (43%) in r²SCAN+rVV10, 0.33 (29%) in optB88-vdW and 0.29 (25%) in RPBE. In rev-vdW-DF2, all of them were too strong. RPBE's error is mostly that of NH₃ and two alkanes, which it binds too weakly or not at all. In rev-vdW-DF2, 7 differences between them of over 0.2 eV (0.61 on average) were 25% off, and 100% had the right sign. So rev-vdW-DF2 missed our pass mark (0.2 eV and 25%, with differences under 50% off and 85% right in sign). Trends between faces are barely tested. No measured case had a halogen, a precursor or a large ligand, or was on Mo or a compound.", "In all 26 whole reactions that were checked against tabulated enthalpies (of metal halides, carbonyls and RuO₄), all four methods put the way from the gaseous precursor to the film too far uphill, by a mean 1.6 to 1.9 eV a molecule (47% to 57% of the mean size). Their spread doesn't show this error, and how it's shared among the steps is unknown.", "That check is of clean faces. Among spectators only two values were checked, water's binding among O on Ru and CO's barrier to burning among O on Rh (with 0.44 of a layer, against the measured 0.5), and the mean absolute error was 0.18 eV (20% of the mean size) in rev-vdW-DF2, 0.33 (37%) in r²SCAN+rVV10, 0.18 (21%) in optB88-vdW and 0.27 (30%) in RPBE. These are too few for a pass.", "A lower arrangement may exist. A fragment that is no step's reactant has seldom had such a start.", "Of 161 random states and tops on covered faces, a search twice as long from another seed found one lower by over 0.1 eV for 29 (18%), by 1.12 eV at most, and only a higher one for 25. It found one for 1 of the 2 that had none.", "In 14 random cases with no spin in the narrower cells, VASP's r²SCAN+rVV10 gave the saddles' heights over their two ends within 0.008 eV of this program's on average (1.0% of their mean size), and 0.04 eV at worst."], "search": "The learned potential PET-MAD relaxed 112 starts, and then 96 changes to the lowest. The starts brought the free molecule down onto the layer, and as that could bond its centre to the surface, 72 more were docked. Another learned potential relaxed the lowest again, with more starts. DFT relaxed 2 of the proposed structures.", "reaction": "TiCl4(g) → TiCl4*", "its_energy_eV": {"covered": {"rev-vdW-DF2": -5.9, "r²SCAN+rVV10": -6.17, "optB88-vdW": -5.92, "RPBE": -4.09, "range": "2.08 eV, 38% of their mean size (0.27 eV without RPBE)", "signs": "agree"}, "clean": {"rev-vdW-DF2": -0.77, "r²SCAN+rVV10": -0.77, "optB88-vdW": -0.79, "RPBE": 0.67}}, "rise_from_the_clean_face_eV": {"rev-vdW-DF2": -5.13, "r²SCAN+rVV10": -5.41, "optB88-vdW": -5.13, "RPBE": -4.76, "range": "0.65 eV, 13% of their mean size (0.28 eV without RPBE)", "signs": "agree"}, "in_rev-vdW-DF2": {"bonded": "Ti to 6 Ti; Cl to 4 Ti; Cl to 2 Ti (×2); Cl to 1 Ti", "bonded_on_the_clean_face": "Ti to 2 Si and 1 Ti; Cl to 1 Ti (×2)", "bonds_to_the_slab_Å": {"Ti1–Ti(l)": [2.69, 2.85, 2.97, 3.06, 3.18, 3.32], "Cl2–Ti(l)": [2.58, 2.59, 2.67, 2.82], "Cl3–Ti(l)": [2.52, 2.55], "Cl4–Ti(l)": [2.37], "Cl5–Ti(l)": [2.45, 2.53]}, "own_bonds_Å": {"Ti1–Cl2": 2.63, "Ti1–Cl3": 2.5, "Ti1–Cl4": 2.48, "Ti1–Cl5": 2.5}, "bader_charge_e": -2.15, "bader_charges_e": {"Ti1": 0.88, "Cl2": -0.82, "Cl3": -0.76, "Cl4": -0.7, "Cl5": -0.75}, "work_function_eV": {"the_layer_alone": 3.52, "with_it": 3.84}, "moment_of_the_cell_μB": {"the_layer_alone": 4.54, "with_it": 0.96}, "wavenumbers_cm-1": "78 93 104 129 136 151 159 160 182 192 204 213 236 272 278", "structure_Å": "Ti1 0.00 0.00 3.36; Cl2 2.25 -1.34 3.62; Cl3 1.50 1.88 4.08; Cl4 -1.79 1.00 4.76; Cl5 -1.03 -2.17 4.05; Ti(l) 0.78 1.93 1.66; Ti(l) -2.15 -1.98 1.79; Ti(l) -2.65 1.05 2.55; Ti(l) 0.63 -2.98 2.44; Ti(l) -1.13 0.27 0.53; Ti(l) 1.62 -0.67 1.12; Ti(l) 3.75 -2.09 1.66; Ti(l) 3.32 1.02 2.51"}, "doubts": ["Some of these results are doubtful; see the notes after them."], "notes_on_the_results": {"doubts": ["On PET-MAD 71 of 112 starts of TiCl4* broke up, so it may split as it lands. Its state is only the lowest that stayed whole."]}, "run_times": ["a search for a fragment's layers with the learned potential PET-MAD (104 atoms): 3,936 s on 16 vCPUs (AMD EPYC).", "anneals by molecular dynamics, and relaxations with a learned potential, and not DFT (96 atoms): 111 s on one shared H100.", "relaxations with a learned potential, and not DFT, 2 runs (96 to 101 atoms): 1 to 24 s each on one shared H100.", "rev-vdW-DF2 relaxation of a slab in our DFT code, 7 runs (96 to 101 atoms): 233 to 1,335 s each on 16 vCPUs (AMD EPYC, Intel Xeon).", "rev-vdW-DF2 single point on a slab in our DFT code, with a search for lower electronic states, 3 runs (96 atoms): 204 to 1,617 s each on 16 vCPUs (AMD EPYC, Intel Xeon).", "a search for a fragment's poses with the learned potential PET-MAD (101 atoms): 1,521 s on 16 vCPUs (AMD EPYC).", "r²SCAN+rVV10 single point on a slab in our DFT code, with a search for lower electronic states (96 atoms): 794 s on 16 vCPUs (Intel Xeon).", "optB88-vdW single point on a slab in our DFT code, with a search for lower electronic states (96 atoms): 272 s on 16 vCPUs (AMD EPYC).", "RPBE single point on a slab in our DFT code, with a search for lower electronic states (96 atoms): 392 s on 16 vCPUs (Intel Xeon).", "rev-vdW-DF2 single point on a slab in our DFT code, with a search for lower electronic states (101 atoms): 1,210 s on 32 vCPUs (Intel Xeon).", "rev-vdW-DF2 force constants of an adsorbate by finite differences in our DFT code (101 atoms): 2,725 s on 16 vCPUs (Intel Xeon).", "r²SCAN+rVV10 single point on a slab in our DFT code, with a search for lower electronic states (101 atoms): 999 s on 32 vCPUs (AMD EPYC).", "optB88-vdW single point on a slab in our DFT code, with a search for lower electronic states (101 atoms): 370 s on 32 vCPUs (Intel Xeon).", "RPBE single point on a slab in our DFT code, with a search for lower electronic states (101 atoms): 297 s on 32 vCPUs (AMD EPYC)."]}